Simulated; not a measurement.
{"series": "Core levels after adsorption of TiCl4 on amorphous Al₂O₃", "what_changes": "how the surface is ended", "about": "These values are gathered from the members' own records, and the series may have further members that aren't given here. A pair of members is compared in the methods that have both. The methods disagree on it if two put it in opposite orders, each by more than any stated margin, and it's otherwise too close to tell if one is within that margin. Signs are counted likewise. A percentage is null where the mean size is within the margin. Agreement between methods doesn't show that they're right.", "quantities": [{"quantity": "Ti 2p3/2 binding energy from the clean face's vacuum level, in eV", "methods_and_checks": ["Plane-wave PAW DFT in VASP 6.6.1, as the difference of total energies with and without a core hole, corrected on a surface for the hole's periodic images. Each functional takes the same structure, which r²SCAN+rVV10 in our DFT code relaxed, mostly from a learned potential's proposal. Each element's binding energies are tied to one measured line, so the functionals' agreement on their size shows little, and it's their changes between members that test them. The runs have a frozen core, and on our test molecules r²SCAN's 2p shifts of Al, Si, P and S were on average 6 to 7% larger than all-electron PySCF's, by up to 0.6 eV, and some metals' were off by as large a share or more. A small shift whose initial- and final-state parts nearly cancel can be off by a larger one. A member with unlike atoms of an element gives the sort that its note names. Unless the quantity names an element, that atom can be of another element from one member to the next, as the one that binds comes first. Outside metals each face has its own zero, its vacuum level, so a change of binding energy between faces includes that of their potentials, and spectra wouldn't show it as it stands. Members can differ in their site and coverage, and their own records have the known errors."], "members": [{"member": "bare amorphous Al₂O₃", "note": "2p3/2 of Ti in TiCl4, bonded to 4 Cl, and to 2 O of the surface; its own record has a doubt; its sort is unchecked against measurements. Its energy was slow to settle, probably as electrons drifted into a level that the hole pulls down, so every functional's value may include some or all of that transfer. Its values, but for PBEsol's, are from a second start, which stops sooner, with less transfer of electrons, and where a transfer is real the first may be the better.", "HSE06": 464.29, "PBEsol": 463.65}, {"member": "amorphous Al₂O₃ with 7.2 F per nm²", "note": "2p3/2 of Ti in TiCl4, bonded to 4 Cl, and to O of the surface; its own record has a doubt; its sort is unchecked against measurements. Its energy was slow to settle, probably as electrons drifted into a level that the hole pulls down, so every functional's value may include some or all of that transfer.", "HSE06": 464.34, "PBEsol": 463.81}, {"member": "amorphous Al₂O₃ with 7.2 OH per nm²", "note": "2p3/2 of Ti in TiCl4, bonded to 4 Cl, and to 2 O of the surface; its own record has a doubt; its sort is unchecked against measurements. Its energy was slow to settle, probably as electrons drifted into a level that the hole pulls down, so every functional's value may include some or all of that transfer. Its values, but for PBEsol's, are from a second start, which stops sooner, with less transfer of electrons, and where a transfer is real the first may be the better.", "HSE06": 463.41, "PBEsol": 462.72}]}, {"quantity": "shift from free TiCl4's Ti bonded to 4 Cl, in eV", "methods_and_checks": ["Plane-wave PAW DFT in VASP 6.6.1, as the difference of total energies with and without a core hole, corrected on a surface for the hole's periodic images. Each functional takes the same structure, which r²SCAN+rVV10 in our DFT code relaxed, mostly from a learned potential's proposal. Each element's binding energies are tied to one measured line, so the functionals' agreement on their size shows little, and it's their changes between members that test them. The runs have a frozen core, and on our test molecules r²SCAN's 2p shifts of Al, Si, P and S were on average 6 to 7% larger than all-electron PySCF's, by up to 0.6 eV, and some metals' were off by as large a share or more. A small shift whose initial- and final-state parts nearly cancel can be off by a larger one. A member with unlike atoms of an element gives the sort that its note names. Unless the quantity names an element, that atom can be of another element from one member to the next, as the one that binds comes first. Outside metals each face has its own zero, its vacuum level, so a change of binding energy between faces includes that of their potentials, and spectra wouldn't show it as it stands. Members can differ in their site and coverage, and their own records have the known errors."], "members": [{"member": "bare amorphous Al₂O₃", "note": "2p3/2 of Ti in TiCl4, bonded to 4 Cl, and to 2 O of the surface; counted from free TiCl4's Ti bonded to 4 Cl; its own record has a doubt; its sort is unchecked against measurements. Its energy was slow to settle, probably as electrons drifted into a level that the hole pulls down, so every functional's value may include some or all of that transfer. Its values, but for PBEsol's, are from a second start, which stops sooner, with less transfer of electrons, and where a transfer is real the first may be the better.", "HSE06": -0.67, "PBEsol": -0.9}, {"member": "amorphous Al₂O₃ with 7.2 F per nm²", "note": "2p3/2 of Ti in TiCl4, bonded to 4 Cl, and to O of the surface; counted from free TiCl4's Ti bonded to 4 Cl; its own record has a doubt; its sort is unchecked against measurements. Its energy was slow to settle, probably as electrons drifted into a level that the hole pulls down, so every functional's value may include some or all of that transfer.", "HSE06": -0.61, "PBEsol": -0.74}, {"member": "amorphous Al₂O₃ with 7.2 OH per nm²", "note": "2p3/2 of Ti in TiCl4, bonded to 4 Cl, and to 2 O of the surface; counted from free TiCl4's Ti bonded to 4 Cl; its own record has a doubt; its sort is unchecked against measurements. Its energy was slow to settle, probably as electrons drifted into a level that the hole pulls down, so every functional's value may include some or all of that transfer. Its values, but for PBEsol's, are from a second start, which stops sooner, with less transfer of electrons, and where a transfer is real the first may be the better.", "HSE06": -1.55, "PBEsol": -1.83}]}, {"quantity": "Cl 2p3/2 binding energy from the clean face's vacuum level, in eV", "methods_and_checks": ["Plane-wave PAW DFT in VASP 6.6.1, as the difference of total energies with and without a core hole, corrected on a surface for the hole's periodic images. Each functional takes the same structure, which r²SCAN+rVV10 in our DFT code relaxed, mostly from a learned potential's proposal. Each element's binding energies are tied to one measured line, so the functionals' agreement on their size shows little, and it's their changes between members that test them. The runs have a frozen core, and on our test molecules r²SCAN's 2p shifts of Al, Si, P and S were on average 6 to 7% larger than all-electron PySCF's, by up to 0.6 eV, and some metals' were off by as large a share or more. A small shift whose initial- and final-state parts nearly cancel can be off by a larger one. A member with unlike atoms of an element gives the sort that its note names. Unless the quantity names an element, that atom can be of another element from one member to the next, as the one that binds comes first. Outside metals each face has its own zero, its vacuum level, so a change of binding energy between faces includes that of their potentials, and spectra wouldn't show it as it stands. Members can differ in their site and coverage, and their own records have the known errors."], "members": [{"member": "bare amorphous Al₂O₃", "note": "2p3/2 of Cl in TiCl4, bonded to Ti, and to Al of the surface; its sort is unchecked against measurements", "r²SCAN": 205.33, "HSE06": 205.38, "PBEsol": 205.29}, {"member": "amorphous Al₂O₃ with 7.2 F per nm²", "note": "2p3/2 of Cl in TiCl4, bonded to Ti, and to Al of the surface; the mean of 1 at 205.11 and 1 at 206.06 in r²SCAN; its own record has a doubt; its sort is unchecked against measurements", "r²SCAN": 205.58, "HSE06": 205.62, "PBEsol": 205.53}, {"member": "amorphous Al₂O₃ with 7.2 OH per nm²", "note": "2p3/2 of Cl in TiCl4, bonded to Ti; its sort is unchecked against measurements", "r²SCAN": 203.62, "HSE06": 203.65, "PBEsol": 203.61}], "agreement": {"margin": 0.1, "all methods": {"on_each_member's_sign": {"agree": 3, "disagree": 0}, "on_each_pair's_order": {"agree": 3, "disagree": 0}}, "HSE06 against r²SCAN": {"on_each_member's_sign": {"agree": 3, "disagree": 0}, "on_each_pair's_order": {"agree": 3, "disagree": 0}, "mean_difference": 0.04, "mean_absolute_difference_as_percent_of_the_mean_size": 0.0, "mean_absolute_difference_in_changes_between_members_as_percent_of_their_mean_size": 1.0}, "PBEsol against r²SCAN": {"on_each_member's_sign": {"agree": 3, "disagree": 0}, "on_each_pair's_order": {"agree": 3, "disagree": 0}, "mean_difference": -0.0333, "mean_absolute_difference_as_percent_of_the_mean_size": 0.0, "mean_absolute_difference_in_changes_between_members_as_percent_of_their_mean_size": 2.0}}}, {"quantity": "shift from free TiCl4's Cl bonded to Ti, in eV", "methods_and_checks": ["Plane-wave PAW DFT in VASP 6.6.1, as the difference of total energies with and without a core hole, corrected on a surface for the hole's periodic images. Each functional takes the same structure, which r²SCAN+rVV10 in our DFT code relaxed, mostly from a learned potential's proposal. Each element's binding energies are tied to one measured line, so the functionals' agreement on their size shows little, and it's their changes between members that test them. The runs have a frozen core, and on our test molecules r²SCAN's 2p shifts of Al, Si, P and S were on average 6 to 7% larger than all-electron PySCF's, by up to 0.6 eV, and some metals' were off by as large a share or more. A small shift whose initial- and final-state parts nearly cancel can be off by a larger one. A member with unlike atoms of an element gives the sort that its note names. Unless the quantity names an element, that atom can be of another element from one member to the next, as the one that binds comes first. Outside metals each face has its own zero, its vacuum level, so a change of binding energy between faces includes that of their potentials, and spectra wouldn't show it as it stands. Members can differ in their site and coverage, and their own records have the known errors."], "members": [{"member": "bare amorphous Al₂O₃", "note": "2p3/2 of Cl in TiCl4, bonded to Ti, and to Al of the surface; counted from free TiCl4's Cl bonded to Ti; its sort is unchecked against measurements", "HSE06": -0.68, "PBEsol": -0.74}, {"member": "amorphous Al₂O₃ with 7.2 F per nm²", "note": "2p3/2 of Cl in TiCl4, bonded to Ti, and to Al of the surface; the mean of 1 at -0.92 and 1 at 0.03 in r²SCAN; counted from free TiCl4's Cl bonded to Ti; its own record has a doubt; its sort is unchecked against measurements", "r²SCAN": -0.44, "HSE06": -0.44, "PBEsol": -0.5}, {"member": "amorphous Al₂O₃ with 7.2 OH per nm²", "note": "2p3/2 of Cl in TiCl4, bonded to Ti; counted from free TiCl4's Cl bonded to Ti; its sort is unchecked against measurements", "r²SCAN": -2.41, "HSE06": -2.42, "PBEsol": -2.42}]}, {"quantity": "shift from the substrate's own line, of a surface atom that the species has changed, in eV", "methods_and_checks": ["Plane-wave PAW DFT in VASP 6.6.1, as the difference of total energies with and without a core hole, corrected on a surface for the hole's periodic images. Each functional takes the same structure, which r²SCAN+rVV10 in our DFT code relaxed, mostly from a learned potential's proposal. Each element's binding energies are tied to one measured line, so the functionals' agreement on their size shows little, and it's their changes between members that test them. The runs have a frozen core, and on our test molecules r²SCAN's 2p shifts of Al, Si, P and S were on average 6 to 7% larger than all-electron PySCF's, by up to 0.6 eV, and some metals' were off by as large a share or more. A small shift whose initial- and final-state parts nearly cancel can be off by a larger one. A member with unlike atoms of an element gives the sort that its note names. Unless the quantity names an element, that atom can be of another element from one member to the next, as the one that binds comes first. Outside metals each face has its own zero, its vacuum level, so a change of binding energy between faces includes that of their potentials, and spectra wouldn't show it as it stands. Members can differ in their site and coverage, and their own records have the known errors."], "members": [{"member": "bare amorphous Al₂O₃", "note": "1s of surface O bonded to 2 Al, and to Ti of the species; its sort is unchecked against measurements", "r²SCAN": -0.06, "HSE06": 0.02, "PBEsol": -0.04}, {"member": "amorphous Al₂O₃ with 7.2 F per nm²", "note": "2p3/2 of surface Al bonded to 3 O and F, and to Cl of the species; its own record has a doubt; its sort is unchecked against measurements", "r²SCAN": -0.02, "HSE06": -0.03, "PBEsol": -0.07}, {"member": "amorphous Al₂O₃ with 7.2 OH per nm²", "note": "1s of surface O bonded to H and Al, and to Ti of the species; its sort is unchecked against measurements", "r²SCAN": 1.3, "HSE06": 1.35, "PBEsol": 1.2}], "agreement": {"margin": 0.1, "all methods": {"on_each_member's_sign": {"agree": 1, "disagree": 0, "too_close_to_tell": 2}, "on_each_pair's_order": {"agree": 2, "disagree": 0, "too_close_to_tell": 1}}, "HSE06 against r²SCAN": {"on_each_member's_sign": {"agree": 1, "disagree": 0, "too_close_to_tell": 2}, "on_each_pair's_order": {"agree": 2, "disagree": 0, "too_close_to_tell": 1}, "mean_difference": 0.04, "mean_absolute_difference_as_percent_of_the_mean_size": 10.1, "mean_absolute_difference_in_changes_between_members_as_percent_of_their_mean_size": 6.6}, "PBEsol against r²SCAN": {"on_each_member's_sign": {"agree": 1, "disagree": 0, "too_close_to_tell": 2}, "on_each_pair's_order": {"agree": 2, "disagree": 0, "too_close_to_tell": 1}, "mean_difference": -0.0433, "mean_absolute_difference_as_percent_of_the_mean_size": 12.3, "mean_absolute_difference_in_changes_between_members_as_percent_of_their_mean_size": 8.8}}}]}